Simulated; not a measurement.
{"formula": "Fe5Ir", "space_group": "P4/mmm", "property": "Bader charges", "method": {"name": "r²SCAN, with Bader's analysis of the density", "program": "our DFT code", "known_error": "In our tests on over 100 crystals, our DFT code's and VASP's mean charges of an element differed by 0.01 e in the median, and by about 0.3 e at most, in perchlorates, where our DFT code's match a calculation with all the electrons."}, "notes": ["Sites are numbered by element in the order of the structure's list, and are given only where an element's atoms differ by 0.05 e or more.", "A Bader charge is not an oxidation state: in a salt it's usually smaller, and in an alloy it also counts how the atoms share the space.", "Our own script averages the atoms' charges, and gives any maximum of the density on a bond between two like atoms of a non-metal or metalloid to those atoms.", "Electrons between the atoms, as in an electride, count as an atom's unless the density has a maximum there.", "The values leave out spin–orbit coupling.", "The remaining notes are on the crystal's structure and ground state.", "r²SCAN puts the magnetic metals Cr, Fe and Co too low in energy beside many of their compounds, so one that has been made can seem unstable, most of all where that element is among its competing phases.", "The magnetic orders were compared without spin–orbit coupling, which is strong on Ir, and can change which is lowest.", "r²SCAN can give a metal moments that are too large, or that the real one lacks, and can choose the wrong order."], "caution": "The crystal's structure or ground state is in some doubt; see the notes after the results.", "values": {"mean_charges_e": {"Fe": 0.18, "Ir": -0.9}, "charges_of_unlike_sites_e": {"Fe1": 0.03, "Fe2": 0.4, "Fe3": 0.03}, "mean_basin_volumes_Å3": {"Fe": 11.3, "Ir": 17.6}}, "structure": {"cell": {"a": 2.912, "c": 8.742}, "sites": [["Fe", "1a", 0, 0, 0], ["Fe", "2g", 0, 0, 0.3225], ["Fe", "2h", 0.5, 0.5, 0.1606], ["Ir", "1d", 0.5, 0.5, 0.5]], "relaxed_in": "r²SCAN", "starting_structure": "a calculated one from the Alexandria database"}, "ground_state": {"method": "r²SCAN", "program": "our DFT code", "energy_above_hull_meV_per_atom": 22, "magnetic_order": "ferromagnetic"}, "notes_on_the_results": {"notes": ["The remaining notes are on the crystal's structure and ground state.", "Another structure of this formula, one from Alexandria in space group Cmmm, lies 20 meV per atom below the crystal."]}, "run_times": {"this_property": ["Our DFT code, r²SCAN single point with Bader charges (6 atoms, 1,152 k-points, spin-polarised): 74 s on 4 vCPUs (AMD EPYC)."]}}